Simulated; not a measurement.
{"formula": "C14H13NO2", "space_group": "P-1", "property": "spin–orbit splittings at the band edges", "method": {"name": "r²SCAN with spin–orbit coupling", "program": "dft", "known_error": "In our tests on 11 semiconductors with no atom heavier than tellurium, r²SCAN's split-off energies were typically 5% under the measured ones (in Carrier and Wei, arXiv:cond-mat/0403409), while its gaps are usually too narrow, and its spin splittings have had only one test against measurement (Sakano et al., arXiv:1205.3005)."}, "notes": ["The bands, and so the gap, were made self-consistent with spin–orbit coupling, with no atom moved.", "The crystal has an inversion, which with time reversal keeps every level twofold, so no band's spins are split.", "Coordinates of k are in the reciprocal axes of the conventional cell.", "The remaining notes are on the crystal's structure and ground state.", "In a crystal of molecules, the gap in r²SCAN+rVV10 was typically 35 to 45% narrower than by G₀W₀ in our tests."], "values": {"r²SCAN_gap_without_the_coupling_eV": 2.37, "r²SCAN_gap_with_the_coupling_eV": 2.37, "valence_top_at": "near k = (0.37, 0.25, −0.19)", "conduction_bottom_at": "near k = (0.5, −0.46, 0.37)", "valence_spin_splitting_meV": 0, "valence_spin_splitting_coefficient_α_eV_Å": 0, "conduction_spin_splitting_meV": 0, "conduction_spin_splitting_coefficient_α_eV_Å": 0}, "structure": {"cell": {"a": 6.319, "b": 7.143, "c": 13.349, "alpha": 90.71, "beta": 93.15, "gamma": 113.14}, "sites": [["C", "2i", -0.0007, 0.3659, 0.1131], ["C", "2i", 0.0225, 0.9348, 0.668], ["C", "2i", 0.0323, 0.0986, 0.7276], ["C", "2i", 0.0333, 0.5058, 0.8118], ["C", "2i", 0.1401, 0.8253, 0.2846], ["C", "2i", 0.1589, 0.1606, 0.4043], ["C", "2i", 0.1643, 0.3374, 0.4677], ["C", "2i", 0.1842, 0.8172, 0.918], ["C", "2i", 0.2175, 0.4221, 0.066], ["C", "2i", 0.2529, 0.5665, 0.7739], ["C", "2i", 0.3226, 0.92, 0.3561], ["C", "2i", 0.3321, 0.0861, 0.4143], ["C", "2i", 0.3984, 0.8732, 0.8803], ["C", "2i", 0.4315, 0.7441, 0.8089], ["H", "2i", 0.0102, 0.2938, 0.5103], ["H", "2i", 0.1561, 0.8761, 0.6795], ["H", "2i", 0.1695, 0.1635, 0.786], ["H", "2i", 0.1687, 0.4641, 0.4213], ["H", "2i", 0.1536, 0.9144, 0.9733], ["H", "2i", 0.2815, 0.4728, 0.7164], ["H", "2i", 0.3003, 0.6856, 0.1962], ["H", "2i", 0.3143, 0.3925, 0.5213], ["H", "2i", 0.3766, 0.3497, 0.9647], ["H", "2i", 0.4599, 0.8648, 0.364], ["H", "2i", 0.4783, 0.1598, 0.4678], ["H", "2i", 0.4005, 0.2162, 0.2206], ["H", "2i", 0.4615, -0.0139, 0.0938], ["O", "2i", 0.2208, 0.2953, 0.9942], ["O", "2i", 0.391, 0.5795, 0.0905], ["N", "2i", 0.1466, 0.6674, 0.2233]], "relaxed_in": "r²SCAN+rVV10", "starting_structure": "a measured one from the Crystallography Open Database"}, "ground_state": {"method": "r²SCAN+rVV10", "program": "dft", "energy_above_hull_meV_per_atom": 152, "magnetic_order": "none"}, "notes_on_the_results": {"notes": ["Without the coupling, neither edge is a threefold level that lies clear of the other bands, so no split-off energy is given.", "The remaining notes are on the crystal's structure and ground state.", "Its volume ends 8% smaller than in the measured structure from which it began. The calculation leaves out thermal and zero-point expansion."]}, "run_times": {"this_property": ["r²SCAN single point, 2 runs (60 atoms): 7 s (18 k-points) and 15 s (90 k-points) on 16 vCPUs (AMD EPYC).", "r²SCAN single point with band energies, 2 runs (60 atoms, 18 k-points): 17 s (bands at 68 k-points) and 32 s (bands at 88 k-points) on 16 vCPUs (AMD EPYC).", "r²SCAN+SOC single point with band energies (60 atoms, 18 k-points, with a search for the band edges over many further k-points): 44 s on 16 vCPUs (AMD EPYC).", "Together these used 31 vCPU-minutes."]}}